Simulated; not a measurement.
{"material": "Pm-3n Mo₃Ga(111) on Fm-3m Ir(111)", "family": "joints between two conductors", "design": {"substrate": "Ir", "film": "Mo3Ga", "fit": 1}, "method": "One abrupt interface between two stoichiometric slabs in vacuum, at 0 K, with the film strained to the substrate. Indices are on the axes of each space group's standard setting. Each crystal was relaxed beforehand in r²SCAN+rVV10 in VASP. The learned potential PET-MAD ranked its faces and endings, and with D3 chose the arrangement, and but for magnetic metals and some other magnets set the film's thinning and inner displacements and each slab's far face, which DFT holds as they are. r²SCAN+rVV10 in our DFT code (PAW, 480 eV, dipole correction) relaxed up to 6 Å on each side of the interface, and the same atoms of each slab alone, for up to three pairs of endings. The values are those of the pair with the highest work of separation less the cost of its two cuts, which is the potential's less what the bare slabs gain in DFT.", "check_against_measurements": {"summary": "The works were compared with published values for 30 pairs. The 6 pairs of solid elements, whose values rest on estimated surface energies, were 0.27 J/m² off (root mean square), but the 24 of a metal on a carbide, nitride or boride, mostly measured as liquid drops and then raised by 28% (the median by which the solid metals' calculated surface energies exceed their liquids' measured surface tensions), were 1.3 J/m² too high on average, and their differences hardly beat predicting none (1.15 against 1.26 J/m²). The work functions of 41 faces, nearly all of elements, were 0.31 eV off, and 0.11 eV too low on average. Works between other compounds, and the distance, are unchecked. About a fifth of the library was added after this comparison: most of its magnets, ordered alloys and semimetals, every crystal of over 24 atoms, and those with Pr, Nd or a noble gas.", "properties": {"work of separation": {"bar": "missed, with an error in a change of 1.18 J/m², against a bar of 0.45 and 1.44 for predicting no change", "least_change_taken_as_resolved": "1.45 J/m²"}, "contact potential": {"bar": "missed, with an error in a change of 0.41 eV, against a bar of 0.30 and 0.82 for predicting no change", "least_change_taken_as_resolved": "0.45 eV"}}}, "warnings": ["Nothing tests how far the two crystals would react in time, or whether this interface could be grown. Other faces, endings or oxygen contents can give very different values."], "substrate": {"formula": "Ir", "space_group": "Fm-3m", "lattice_lengths_A": [3.833, 3.833, 3.833], "face": "(111)", "cells_in_the_ending": 1, "outer_planes_before_relaxing": "Ir, Ir at 2.2 Å", "bare_work_function_eV": 5.62}, "film": {"formula": "Mo3Ga", "space_group": "Pm-3n", "lattice_lengths_A": [4.935, 4.935, 4.935], "face": "(111)", "cells_in_the_ending": 1, "outer_planes_before_relaxing": "Mo₃, Ga at 0.7 Å, Mo₃ at 1.4 Å, Ga at 2.1 Å", "on_the_relaxed_bare_face": "each element's outermost atom lies at a depth of 0.0 Å for Mo and 0.4 Å for Ga", "note": "The lattice lengths are the unstrained crystal's, and the bare levels the strained film's.", "bare_work_function_eV": 4.04}, "fit": "1 cell of Mo₃Ga(111) on 7 of Ir(111), with [1-10] along [2-31], in 44.5 Å² and 78 atoms; the film is strained by +2.7% and +2.7% in the plane and −2.2% along its normal", "values": {"work_of_separation_J_per_m2": 5.4, "shortest_distance_across_A": 2.54, "contact_potential_eV": -1.58}, "standard_errors": {}, "definitions": {"work_of_separation_J_per_m2": "The energy to part the interface into two relaxed slabs, with the film still strained.", "shortest_distance_across_A": "The shortest distance between an atom of the substrate and one of the film.", "contact_potential_eV": "The film's work function less the substrate's, on the bare faces that join."}, "search": ["the learned potential PET-MAD, with D3's dispersion, relaxed 64 placings of 2 pairs of endings, and has a work of separation of 5.58 J/m² for this one", "Mo₃Ga ends, before relaxing and in one cell of its face, in Mo₃, Ga at 0.7 Å, Mo₃ at 1.4 Å, Ga at 2.1 Å"], "other_endings": ["in the same DFT with Mo₃Ga ending in Ga, Mo₃ at 0.7 Å, Ga at 1.4 Å, Mo₃ at 2.1 Å, which ranks 0.52 J/m² behind: contact potential −1.31 eV and work of separation 4.89 J/m², with a bare work function of 4.31 eV for Mo₃Ga and Ga–Ir nearest across (its joined cell's furthest atom, of Ga, moved 0.39 Å)"], "bonding": "shortest distance across 2.54 Å (Mo–Ir, the film's atom first); contacts within 1.17 times their covalent radii and 0.7 Å of both atoms' shortest: Mo–Ir 33.7 per nm² at 2.54–3.22 Å, Ga–Ir 6.7 per nm² at 2.83–2.84 Å", "structure": {"cell_A": [[-1.355, 7.041, 0.0], [-5.42, -4.694, 0.0], [0.0, 0.0, 38.4]], "symbols": "Ir Ir Ir Ir Ir Ir Ir Ir Ir Ir Ir Ir Ir Ir Ir Ir Ir Ir Ir Ir Ir Ir Ir Ir Ir Ir Ir Ir Ir Ir Ir Ir Ir Ir Ir Ir Ir Ir Ir Ir Ir Ir Ga Mo Mo Mo Ga Mo Mo Mo Ga Mo Mo Mo Ga Mo Mo Mo Ga Mo Mo Mo Ga Mo Mo Mo Ga Mo Mo Mo Ga Mo Mo Mo Ga Mo Mo Mo", "substrate_atoms": 42, "positions_from_the_learned_potential_A": [[-2.71, -1.57, 6.95], [-4.06, -0.78, 9.12], [-4.07, -2.35, 11.32], [-2.71, -1.56, 13.55], [-4.07, -0.76, 15.77], [-4.01, -2.4, 17.95], [-4.06, 0.78, 6.95], [-5.42, 1.56, 9.12], [-5.42, 0.0, 11.32], [-4.07, 0.78, 13.53], [-5.4, 1.59, 15.74], [-5.39, 0.08, 17.95], [-1.35, 0.78, 6.95], [-2.71, 1.56, 9.12], [-2.71, 0.0, 11.32], [-1.36, 0.79, 13.55], [-2.74, 1.57, 15.74], [-2.66, 0.07, 17.98], [-2.71, 3.13, 6.95], [-4.06, 3.91, 9.12], [-4.07, 2.35, 11.32], [-2.71, 3.13, 13.53], [-4.06, 3.89, 15.74], [-4.06, 2.36, 18.91], [-5.42, 3.13, 6.95], [-5.42, -3.13, 9.12], [0.0, 0.0, 11.32], [-5.42, 3.14, 13.53], [-5.4, -3.14, 15.76], [-6.74, 2.28, 17.97], [-5.42, -1.57, 6.95], [-1.35, 3.91, 9.12], [-1.36, 2.35, 11.32], [-5.42, -1.56, 13.58], [-1.37, 3.9, 15.76], [-1.43, 2.34, 17.95], [-1.35, 5.48, 6.95], [-1.35, -0.78, 9.12], [-2.71, 4.69, 11.32], [-1.35, 5.48, 13.55], [-1.36, -0.78, 15.74], [-2.79, 4.71, 17.96], [-4.08, 2.35, 31.45], [-3.03, -0.33, 30.67], [-0.14, 0.42, 30.67], [-2.29, 4.6, 30.68], [-5.44, -1.57, 30.18], [-2.36, 1.65, 29.53], [-5.53, 1.2, 29.52], [-4.33, 4.18, 29.52], [-1.37, -0.78, 28.64], [-1.69, 3.72, 28.11], [-4.08, -0.41, 28.11], [-5.1, -3.32, 28.11], [-4.08, 2.34, 27.44], [-6.41, 0.96, 26.68], [-2.75, -1.98, 26.68], [-1.71, 1.01, 26.68], [-5.43, -1.57, 26.0], [-5.78, 2.93, 25.31], [-2.71, 3.52, 25.31], [-3.73, 0.58, 25.31], [-1.36, -0.78, 24.63], [-3.69, -2.18, 23.94], [-1.41, 1.93, 23.94], [-5.77, 0.25, 23.94], [-4.07, 2.34, 23.18], [-3.03, -0.18, 22.53], [-5.42, -4.34, 22.53], [-2.42, 4.51, 22.53], [-5.43, -1.56, 22.03], [-2.37, 1.77, 21.07], [-5.42, 1.16, 21.06], [-4.43, 4.1, 21.07], [-1.36, -0.78, 20.33], [-1.51, 3.9, 20.0], [-4.01, -0.65, 20.0], [-5.35, -3.25, 20.0]], "relaxed_positions_A": [[-2.71, -1.57, 6.95], [-4.06, -0.78, 9.12], [-4.07, -2.35, 11.32], [-2.71, -1.57, 13.55], [-4.07, -0.77, 15.75], [-4.03, -2.39, 17.96], [-4.06, 0.78, 6.95], [-5.42, 1.56, 9.12], [-5.42, 0.0, 11.32], [-4.07, 0.78, 13.53], [-5.41, 1.58, 15.74], [-5.41, 0.05, 17.95], [-1.35, 0.78, 6.95], [-2.71, 1.56, 9.12], [-2.71, 0.0, 11.32], [-1.35, 0.79, 13.54], [-2.73, 1.57, 15.74], [-2.67, 0.05, 17.96], [-2.71, 3.13, 6.95], [-4.06, 3.91, 9.12], [-4.07, 2.35, 11.32], [-2.71, 3.13, 13.53], [-4.06, 3.89, 15.74], [-4.05, 2.34, 18.86], [-5.42, 3.13, 6.95], [-5.42, -3.13, 9.12], [0.0, 0.0, 11.32], [-5.42, 3.13, 13.53], [-5.41, -3.14, 15.75], [-6.75, 2.29, 17.96], [-5.42, -1.57, 6.95], [-1.35, 3.91, 9.12], [-1.36, 2.35, 11.32], [-5.42, -1.57, 13.56], [-1.36, 3.9, 15.74], [-1.41, 2.33, 17.94], [-1.35, 5.48, 6.95], [-1.35, -0.78, 9.12], [-2.71, 4.69, 11.32], [-1.35, 5.48, 13.54], [-1.35, -0.79, 15.74], [-2.77, 4.7, 17.96], [-4.08, 2.35, 31.47], [-3.03, -0.33, 30.7], [-0.14, 0.42, 30.7], [-2.29, 4.6, 30.7], [-5.44, -1.56, 30.21], [-2.36, 1.66, 29.55], [-5.53, 1.21, 29.54], [-4.33, 4.18, 29.55], [-1.37, -0.78, 28.66], [-1.69, 3.72, 28.13], [-4.08, -0.4, 28.13], [-5.1, -3.32, 28.13], [-4.08, 2.35, 27.46], [-6.41, 0.96, 26.71], [-2.75, -1.98, 26.71], [-1.71, 1.02, 26.71], [-5.43, -1.56, 26.02], [-5.78, 2.94, 25.33], [-2.71, 3.53, 25.33], [-3.73, 0.58, 25.33], [-1.37, -0.78, 24.64], [-3.7, -2.18, 23.96], [-1.41, 1.94, 23.96], [-5.76, 0.24, 23.96], [-4.08, 2.35, 23.19], [-3.05, -0.18, 22.54], [-5.43, -4.32, 22.54], [-2.4, 4.5, 22.54], [-5.43, -1.56, 22.05], [-2.36, 1.76, 21.08], [-5.44, 1.16, 21.07], [-4.43, 4.12, 21.06], [-1.37, -0.79, 20.32], [-1.52, 3.89, 20.0], [-4.02, -0.64, 20.01], [-5.34, -3.25, 20.01]], "largest_force_eV_per_A": 0.025}, "run_times": ["structure search with the learned potential PET-MAD and D3 (78 atoms): 108 s on 16 vCPUs (Intel Xeon).", "r²SCAN+rVV10 relaxation of a slab in our DFT code, 5 runs (36 to 78 atoms): 134 to 646 s each on 16 vCPUs (Intel Xeon).", "r²SCAN+rVV10 single point of a slab in our DFT code, 5 runs (36 to 78 atoms): 54 to 564 s each on 16 vCPUs (Intel Xeon)."]}